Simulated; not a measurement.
{"material": "amorphous Ta₂O₅", "defect": "S in place of O", "method": "These results are calculated by density functional theory, in the hybrid HSE06 unless a key names another functional. The film is modelled by 6 periodic cells, with no surface, which were chosen from 8 for a low energy and a wide gap. First the learned potential PET-MAD-S 1.6 quenched them from the melt at about 70 K/ps, with springs to keep hot anions from pairing. r²SCAN then aged each by keeping whichever of over 100 local disturbances lowered it, and r²SCAN+rVV10 relaxed it to zero stress. Plain r²SCAN then relaxed its atoms once more. Each site is a random O atom of a cell. The film only relaxes about the defect, and isn't melted or annealed with it, so an impurity that was there during growth may be bonded otherwise. Our plane-wave PAW DFT code relaxed each charge at fixed volume and spin, first in r²SCAN (500 eV) from distorted starts and from the neighbouring charges' structures, and then in HSE06 (450 eV) from the best of those, at Γ. Spin–orbit coupling and zero-point motion are left out. Charged cells have Kumagai and Oba's correction, and vertical levels that of Gake et al., both in our own code, with the film's dielectric constants from perturbation theory in r²SCAN, at Γ in one to three of its cells.", "known_error": "In our tests, mostly on vacancies, H and main-group guests in oxides and nitrides, a site's thermodynamic level in HSE06 moved by 0.05 eV in VASP at the same structures (root mean square), by 0.2 in a cell four times as large, and by 0.2 with 60% more starts, which moved a mean of six sites by 0.1. Most hardly moved, and a few by 1 eV or more. Those starts moved HSE06's vertical levels by 0.4 eV, and formation energies in both HSE06 and r²SCAN by 0.2, apart from two sites in Si₃N₄. Where we compared them, HSE06's gaps of such cells lay from about 1.5 eV under measured ones (SiO₂ and AlN) to about 1 over (Nb₂O₅), so whether a level near an edge is in a real film's gap isn't settled.", "check_against_measurements": "In HSE06, eleven vertical levels in amorphous oxides were 0.9 eV from measured absorption, photoemission and detrapping energies (root mean square), which misses our bar of 0.6, though an absorption also has the attraction that these leave out. The error in a change was 1.2 eV, against 2.1 for predicting none. HSE06's thermodynamic levels in two silicate glasses failed against redox potentials in melts: under 80% of pairs were in order, and changes were worse than predicting none. A melt compensates each charge and these cells don't, and the errors follow the defect's charge, by about 1 eV for each unit.", "definitions": "A level is the Fermi level at which two relaxed charges are equal in energy, whatever barrier lies between them. A vertical level keeps the atoms of its first charge, and has no attraction between electron and hole. Each method's edges are its own highest filled and lowest empty levels of the same cell with nothing added. They can be tail states, and they and the film's own traps can lie on the miscoordinated atoms that a fast quench leaves. U is the level at which a charge gains an electron less that at which it loses one. It is given only at sites where every carrier is on or beside the defect, so its mean needn't be the difference of the mean levels. A carrier counts as spread if under about half of it lies in a sphere of 15 atoms' volume. So small a cell can't hold a shallow, hydrogen-like state. A state with no unpaired electron is spin-restricted. Each method has its own state of each charge, which is the lowest that it found, except that one with a spread carrier has to be 0.7 eV lower to count, and one with a carrier trapped elsewhere 0.5 eV. Charges that weren't tried can be lower, as the film itself can trap further carriers. A bond is any contact within 0.45 Å of the covalent radii's sum that no third atom bridges at over 80°. Formation energies have the Fermi level at the method's own valence edge, and exchange atoms with orthorhombic S₈ and O₂ molecules. They leave out what the glass itself gained, where undoing the defect shows a gain. An atom's spin or share is that in its Voronoi cell.", "charges_tried": ["+2", "+1", "0", "−1"], "site": "2 of 6", "place_angstrom": [0.05, 4.51, 2.79], "bonds_of_the_O_that_was_there_in_r2scan": "Ta at 1.92, Ta at 1.96 Å", "the_host_cells_atoms_by_number_of_bonds_in_r2scan": {"O": {"2": 39, "3": 36}, "Ta": {"5": 3, "6": 19, "7": 7, "8": 1}}, "structure_before_relaxing_made_from_the_r2scan_host": {"lattice_angstrom": [[10.972, 0.326, 0.178], [0.326, 10.692, 0.306], [0.178, 0.302, 11.403]], "positions_angstrom": {"O1": [9.12, 1.11, 5.41], "O2": [6.64, 9.66, 9.04], "O3": [6.94, 6.23, 7.43], "O4": [2.41, 11.3, 6.2], "O5": [-0.69, 6.85, 5.86], "O6": [0.71, 10.57, 8.87], "O7": [4.7, 2.61, 10.35], "O8": [5.0, 7.22, 8.99], "O9": [5.05, 10.96, 4.93], "O10": [4.13, 5.21, 5.41], "O11": [1.78, 2.2, 9.85], "O12": [7.24, 2.14, 0.61], "O13": [6.12, 8.64, 3.87], "O14": [2.3, 6.56, 7.61], "O15": [3.1, 6.68, 10.69], "O16": [1.21, -0.17, 0.06], "O17": [9.2, 5.9, 4.28], "O18": [11.85, 8.94, 10.78], "O19": [10.72, 2.73, 11.84], "O20": [6.11, 3.66, 3.48], "O21": [3.36, 7.73, 4.37], "O22": [10.75, 1.38, 3.61], "O23": [0.74, 7.41, 3.54], "O24": [1.09, 4.45, 0.43], "O25": [10.9, 8.22, 8.24], "O26": [6.83, 5.93, 4.72], "O27": [7.34, 10.65, 6.46], "O28": [9.76, 2.86, 9.66], "O29": [2.49, 4.42, 9.53], "O30": [5.36, 8.13, 11.57], "O31": [5.08, 6.54, 2.51], "O32": [4.83, 9.87, 7.11], "O33": [9.37, 0.71, 1.64], "O34": [8.5, 4.32, 6.14], "O35": [7.92, 8.31, 6.05], "O36": [9.06, 9.84, 4.25], "O37": [0.17, 4.16, 8.31], "O38": [1.68, 2.04, 1.8], "O39": [10.62, 2.53, 6.91], "O40": [9.73, 5.13, 11.0], "O41": [7.64, 4.14, 8.94], "O42": [5.32, 7.67, 6.09], "O43": [-1.21, 10.54, 10.7], "O44": [2.3, 7.06, 1.43], "O45": [9.37, 5.84, 7.84], "O46": [1.03, 5.11, 5.94], "O47": [9.27, 8.24, 10.52], "O48": [8.17, 2.11, 7.61], "O49": [3.13, 0.96, 8.37], "O50": [4.05, 9.06, 2.14], "O51": [7.53, 6.54, 10.31], "O52": [1.52, 9.93, 2.88], "O53": [2.13, 5.14, 3.78], "O54": [3.35, 3.11, 3.4], "O55": [2.87, 3.1, 7.06], "O56": [10.34, 6.9, 1.13], "O57": [4.72, 1.64, 1.7], "O58": [1.23, 2.74, 4.7], "O59": [5.44, 5.37, 10.97], "O60": [3.26, 9.29, 9.56], "O61": [6.61, 10.23, 1.36], "O62": [3.38, 4.55, 1.39], "O63": [5.05, 10.72, 10.9], "O64": [4.38, 2.5, 5.35], "O65": [4.72, 4.62, 8.47], "O66": [7.19, 1.25, 9.94], "O67": [7.52, 7.62, 1.45], "O68": [7.94, 5.13, 1.75], "O69": [11.21, 10.17, 6.13], "O70": [0.66, 6.06, 9.71], "O71": [6.82, 1.14, 3.43], "O72": [8.72, 3.01, 3.49], "O73": [9.09, 10.19, 8.16], "O74": [5.35, 1.66, 7.69], "Ta75": [2.46, 8.34, 2.86], "Ta76": [4.45, 6.31, 12.17], "Ta77": [7.82, 4.61, 3.48], "Ta78": [5.12, 9.08, 9.89], "Ta79": [0.24, 5.82, 4.24], "Ta80": [0.33, 6.09, 7.58], "Ta81": [2.77, 3.79, 5.21], "Ta82": [5.98, 8.61, 1.94], "Ta83": [0.95, 6.64, -0.04], "Ta84": [8.39, 6.34, 6.15], "Ta85": [1.78, 3.88, 2.24], "Ta86": [0.42, 0.71, 1.55], "Ta87": [5.6, 1.16, 0.05], "Ta88": [11.29, 4.23, 10.46], "Ta89": [8.83, 1.56, -0.27], "Ta90": [9.37, 9.85, 6.15], "Ta91": [8.78, 6.74, 11.74], "Ta92": [8.68, 1.03, 3.46], "Ta93": [0.26, 1.14, 5.36], "Ta94": [10.26, 9.46, 9.58], "Ta95": [5.11, 2.06, 3.51], "Ta96": [3.45, 2.87, 8.94], "Ta97": [7.32, 11.47, 8.37], "Ta98": [3.45, 6.04, 8.92], "Ta99": [6.5, 5.53, 9.11], "Ta100": [6.09, 9.38, 5.7], "Ta101": [3.84, 0.93, 6.44], "Ta102": [4.97, 6.63, 4.59], "Ta103": [2.15, 10.82, 9.91], "Ta104": [9.28, 3.69, 7.79], "S105": [0.05, 4.51, 2.79]}}, "gap_in_hse06_ev": 4.84, "gap_in_r2scan_ev": 3.73, "levels": [{"charges": "+2/+1", "above_valence_edge_in_hse06_ev": 2.69, "below_conduction_edge_in_hse06_ev": 2.16, "above_valence_edge_in_r2scan_ev": 1.78}, {"charges": "+1/0", "above_valence_edge_in_hse06_ev": 1.84, "below_conduction_edge_in_hse06_ev": 3.01, "above_valence_edge_in_r2scan_ev": 1.12}, {"charges": "0/−1", "above_valence_edge_in_hse06_ev": 4.46, "below_conduction_edge_in_hse06_ev": 0.39, "above_valence_edge_in_r2scan_ev": 3.64, "notes_on_hse06": ["Here a carrier lies mainly on the film's atoms beyond the defect's first neighbours at charge −1, in a trap that the film has anyway or that the defect made."]}, {"charges": "+2/0", "above_valence_edge_in_hse06_ev": 2.26, "below_conduction_edge_in_hse06_ev": 2.58, "above_valence_edge_in_r2scan_ev": 1.45}], "vertical_levels": [{"from_charge": "+1", "to_charge": "+2", "above_valence_edge_in_hse06_ev": 0.07, "below_conduction_edge_in_hse06_ev": 4.78}, {"from_charge": "+1", "to_charge": "0", "above_valence_edge_in_hse06_ev": 2.95, "below_conduction_edge_in_hse06_ev": 1.89}, {"from_charge": "0", "to_charge": "+1", "above_valence_edge_in_hse06_ev": 0.81, "below_conduction_edge_in_hse06_ev": 4.03}], "u_by_charge_in_hse06_ev": {"+1": -0.85}, "states_in_hse06": [{"charge": "+2", "unpaired_electrons": 0, "carriers": "on or beside the defect", "lowest_of_the_charges_tried_at_fermi_levels": "below 2.26 eV", "formation_energy_in_r2scan_ev": 0.61, "correction_included_in_hse06_ev": 0.45, "bonds_of_the_added_S": "O at 1.70, Ta at 2.41, Ta at 2.73 Å", "new_bonds_between_anions": ["O24–S105 at 1.70 Å"], "other_minima": [{"uncorrected_energy_over_this_in_hse06_ev": 0.17, "unpaired_electrons": 0}], "unpaired_electrons_tried_in_either_method": [0, 2], "starts": {"HSE06": 2, "r²SCAN": 11}, "largest_force_ev_per_angstrom": 0.02, "relaxed_positions_of_atoms_that_moved_over_0.15_angstrom": {"O20": [6.16, 3.61, 3.61], "O24": [0.85, 4.53, 0.83], "O29": [2.47, 4.41, 9.79], "O38": [1.85, 1.92, 1.71], "O39": [10.65, 2.65, 6.77], "O53": [1.98, 5.1, 3.75], "O54": [3.58, 3.26, 3.47], "O55": [2.81, 3.32, 7.18], "O58": [1.39, 2.72, 4.54], "O64": [4.28, 2.43, 5.43], "Ta81": [2.75, 3.84, 5.35], "Ta85": [2.09, 3.65, 2.38], "S105": [-0.23, 4.26, 2.12]}}, {"charge": "+1", "unpaired_electrons": 1, "carriers": "on or beside the defect", "formation_energy_in_r2scan_ev": 2.39, "correction_included_in_hse06_ev": 0.17, "bonds_of_the_added_S": "Ta at 2.44, Ta at 2.55, Ta at 2.95 Å", "atoms_with_most_spin": [{"atom": "S105", "spin": 0.72}, {"atom": "O24", "spin": 0.1, "from_the_added_atom_angstrom": 2.6, "bonds": "Ta at 2.05, Ta at 2.06, Ta at 2.24 Å"}], "unpaired_electrons_tried_in_either_method": [1], "starts": {"HSE06": 1, "r²SCAN": 13}, "largest_force_ev_per_angstrom": 0.039, "relaxed_positions_of_atoms_that_moved_over_0.15_angstrom": {"O10": [4.05, 5.22, 5.26], "O53": [1.94, 5.04, 3.69], "O62": [3.51, 4.49, 1.29], "Ta85": [2.02, 3.77, 2.17], "S105": [-0.37, 4.16, 2.49]}}, {"charge": "0", "unpaired_electrons": 0, "lowest_of_the_charges_tried_at_fermi_levels": "above 2.26 eV and below 4.46 eV", "formation_energy_in_r2scan_ev": 3.51, "bonds_of_the_added_S": "Ta at 2.39, Ta at 2.43, Ta at 2.67 Å", "unpaired_electrons_tried_in_either_method": [0], "starts": {"HSE06": 1, "r²SCAN": 8}, "largest_force_ev_per_angstrom": 0.031, "relaxed_positions_of_atoms_that_moved_over_0.15_angstrom": {"O17": [9.12, 6.18, 4.31], "O53": [1.95, 5.05, 3.73], "O58": [1.33, 2.61, 4.79], "O72": [8.54, 2.85, 3.6], "Ta77": [7.96, 4.62, 3.55], "Ta79": [0.17, 5.92, 4.33], "Ta85": [1.92, 3.83, 2.17], "S105": [-0.41, 4.18, 2.8]}}, {"charge": "−1", "unpaired_electrons": 1, "carriers": "some trapped elsewhere in the film", "lowest_of_the_charges_tried_at_fermi_levels": "above 4.46 eV", "formation_energy_in_r2scan_ev": 7.15, "correction_included_in_hse06_ev": -0.07, "bonds_of_the_added_S": "Ta at 2.39, Ta at 2.45, Ta at 2.66 Å", "atoms_with_most_spin": [{"atom": "Ta98", "spin": 0.6, "from_the_added_atom_angstrom": 6.7, "bonds": "O at 1.84, O at 1.96, O at 2.02, O at 2.03, O at 2.04 Å"}], "other_minima": [{"uncorrected_energy_over_this_in_hse06_ev": 0.12, "unpaired_electrons": 1}], "unpaired_electrons_tried_in_either_method": [1], "starts": {"HSE06": 3, "r²SCAN": 9}, "largest_force_ev_per_angstrom": 0.039, "relaxed_positions_of_atoms_that_moved_over_0.15_angstrom": {"O17": [9.11, 6.19, 4.29], "O53": [1.95, 5.05, 3.72], "O58": [1.32, 2.6, 4.8], "O71": [6.78, 0.99, 3.45], "O72": [8.54, 2.84, 3.59], "Ta77": [7.97, 4.61, 3.54], "Ta79": [0.17, 5.92, 4.31], "Ta85": [1.93, 3.84, 2.16], "S105": [-0.41, 4.18, 2.79]}}]}